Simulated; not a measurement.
{"formula": "Ba2PtInO6", "space_group": "R-3m", "property": "magnetic ordering temperature, exchange couplings and magnons", "method": {"name": "r²SCAN linear response, with a classical Monte Carlo", "program": "The DFT code and UppASD 6.0.2"}, "notes": ["These values belong to the calculated collinear order, which may well not be the real one, and another order would have others.", "The spins are turned slightly, with all the electrons free to relax, and the energy is mapped on E = −Σ J e·e over pairs of unit vectors, so a positive J favours parallel spins.", "The Curie–Weiss temperature is much rougher than an ordering temperature, and can have the wrong sign where couplings compete.", "A coupling's neighbours are the number of such pairs that an atom of its first site has, on average.", "An element's sites are numbered as they come in the structure.", "The values leave out spin–orbit coupling.", "The remaining notes are on the crystal's structure and ground state.", "Without a U, r²SCAN can turn an insulating oxide or halide with moments into a metal.", "The magnetic orders were compared without spin–orbit coupling, which is strong on Pt, and can change which is lowest.", "r²SCAN can give a metal moments that are too large, or that the real one lacks, and can choose the wrong order."], "caution": "Some of these results are doubtful; see the notes after them.", "structure": {"cell": {"a": 5.875, "c": 29.692}, "sites": [["Ba", "6c", 0, 0, 0.1313], ["Ba", "6c", 0, 0, 0.2854], ["Pt", "3a", 0, 0, 0], ["Pt", "3b", 0, 0, 0.5], ["In", "6c", 0, 0, 0.4074], ["O", "18h", 0.156, 0.844, 0.4587], ["O", "18h", 0.1573, 0.8427, 0.0384]], "relaxed_in": "r²SCAN", "starting_structure": "a calculated one from the Alexandria database"}, "values": {"curie_temperature_K": 141, "mean_field_temperature_K": 197, "curie_weiss_temperature_K": 194, "model_keeps_the_order": true, "magnon_bandwidth_meV": 141, "spin_wave_stiffness_meV_Å2": 488, "exchange_stiffness_pJ_per_m": 1.3, "mean_spins_with_what_they_induce_μB": {"Pt1": 1.2, "Pt2": 0.81}, "chief_couplings": [{"pair": "Pt1–Pt1", "distance_Å": 5.88, "neighbours": 6, "J_meV": 7.49}, {"pair": "Pt1–Pt1", "distance_Å": 10.18, "neighbours": 6, "J_meV": -0.39}, {"pair": "Pt2–Pt2", "distance_Å": 5.88, "neighbours": 6, "J_meV": 2.7}, {"pair": "Pt1–Pt2", "distance_Å": 6.0, "neighbours": 6, "J_meV": 3.3}, {"pair": "Pt1–Pt2", "distance_Å": 8.4, "neighbours": 6, "J_meV": -0.35}]}, "ground_state": {"method": "r²SCAN", "program": "dft", "energy_above_hull_meV_per_atom": 35, "magnetic_order": "ferromagnetic"}, "notes_on_the_results": {"notes": ["An oxide or a halide without a gap is often a false metal, whose couplings can be far from the real crystal's.", "In this calculation it is a metal. The moment on O2 (0.11 μB) counts as induced, and not as a spin. Induced moments are by Hirshfeld's partitioning.", "All of one atom's couplings add up to: Pt1 +59.3, Pt2 +34.3 meV. The model fades them out between 12 and 24 Å, and each sum is of the faded ones, though the chief couplings are given whole.", "In the model this order is stable against every small turn, so no spiral, canting or other order lies lower.", "Moments this small change their size as they turn, which the model leaves out, so the temperatures may be wrong by a factor of two or more.", "The magnons are from linear spin-wave theory without anisotropy. Their stiffness is the geometric mean of three principal values that run from 400 to 540 meV Å². The higher magnons would be broadened by the electrons' spin flips. The model holds these small moments at a fixed size, so its magnons may be far off.", "The response is on a k-mesh of 392 points, with a smearing of 0.1 eV.", "A metal's distant couplings converge slowly. In our test on 142 metals of up to 16 atoms, by the force theorem, a k-mesh 1.5 times as fine, with the couplings faded out by 36 Å, changed the mean-field temperature by a median 1%. It changed those stiffnesses and magnon speeds that we would give as values by a median 3%, and one in ten by over 14%, and it reversed the order's stability against small turns in 9 of the metals.", "The remaining notes are on the crystal's structure and ground state.", "The Pt ions lie on a symmetry axis and, by a rough count from the net moment, may have their d level partly filled. Uniform strains that split it led to no clearly lower state, but no run started from a Jahn–Teller distortion that alternates from ion to ion. So r²SCAN could have missed a gap that needs such a distortion, or an order of the orbitals or charges.", "Spin–orbit coupling takes the ground state's density of states at the Fermi level from 0.48 to 0.33 per eV per atom.", "Spin–orbit coupling takes the ground state's largest spin moment from 0.39 to 0.26 μB."]}, "run_times": {"this_property": ["r²SCAN single point (20 atoms, 50 k-points, spin-polarised, light settings): 21 s on 4 vCPUs (AMD EPYC).", "r²SCAN single point with exchange couplings (20 atoms, 392 k-points, spin-polarised): 3.2 min on 16 vCPUs (Intel Xeon).", "UppASD, classical Heisenberg Monte Carlo temperature scan with the model's ground state and spin waves (2 spins and 380 couplings per cell, supercells of some thousands of spins): 2.1 min on 2 vCPUs (AMD EPYC).", "Together these used 57 vCPU-minutes."]}}